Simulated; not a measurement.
{"formula": "Cu2HgSiSe2S2", "space_group": "Fmm2", "property": "phonon spectrum", "method": {"name": "harmonic phonons by finite displacements in r²SCAN", "program": "The DFT code for the forces and phonopy 4.13 for the dynamical matrices, with our own scripts for the force constants, their interpolation and the sums", "known_error": "In our tests of r²SCAN on insulators without moments, the highest optical frequency at Γ, without any longitudinal shift, was typically 1.3% from the measured one (91 crystals) and the entropy at 298 K 1.2% (62), with nine in ten within about 6 and 4%, but one soft polar mode was 30% too low. Those tests had phonopy's usual interpolation, and not this one, which hasn't been tested against measurement. It's least sure for the softest sound waves, which it can make too stiff or too soft, and so for the displacements, above all in layers, chains or molecules."}, "notes": ["The force constants are from frozen waves at 5 distinct wavevectors, on a superlattice that is at least 11 Å across.", "The LO–TO splitting is from Born charges and ε∞ found by perturbation theory with r²SCAN.", "The optical frequencies at Γ are without the shift of the longitudinal modes.", "The sums over the modes are given whether or not the crystal survives to each temperature, and leave out anharmonicity and thermal expansion.", "An instability between the calculated wavevectors could be missed, as could a weak one to a uniform strain.", "The Debye temperature is that of a Debye spectrum with the same mean frequency, and can lie far from the usual one, which rests on the sound waves.", "Wavevectors q are in the reciprocal axes of the conventional cell.", "The values leave out spin–orbit coupling.", "The remaining notes are on the crystal's structure and ground state.", "r²SCAN puts Cu's and Ag's filled d levels too high, so such a compound's gap is typically 0.6 to 1.1 eV too narrow, and can close."], "values": {"has_imaginary_modes": false, "highest_frequency_cm-1": 493, "optical_frequencies_at_gamma_cm-1": [32, 44, 52, 70, 105, 110, 140, 142, 145, 179, 182, 193, 194, 245, 253, 270, 289, 302, 379, 464, 465], "highest_longitudinal_frequency_at_gamma_cm-1": 493, "frequencies_at_zone_boundary_cm-1": {"q = (0, 0, 1)": [27, 36, 41, 55, 61, 64, 95, 110, 112, 138, 155, 161, 176, 181, 190, 194, 234, 241, 269, 287, 303, 391, 473, 476], "q = (1, 0, 0)": [32, 38, 38, 48, 61, 72, 82, 92, 129, 146, 157, 159, 169, 173, 182, 186, 240, 259, 271, 294, 299, 397, 466, 484], "q = (0, 1, 0)": [33, 36, 39, 41, 65, 68, 89, 89, 129, 143, 156, 165, 174, 176, 186, 194, 237, 248, 264, 286, 306, 389, 480, 481], "q = (1/2, 1/2, 1/2)": [34, 38, 49, 62, 67, 78, 91, 100, 114, 145, 149, 150, 170, 179, 187, 200, 232, 253, 280, 282, 299, 394, 460, 480]}, "dispersion_cm-1": {"(ζ, 0, 0)": {"ζ = 0": [0, 0, 0, 37, 44, 52, 70, 105, 112, 140, 142, 161, 179, 182, 193, 196, 251, 253, 270, 289, 302, 379, 464, 493], "ζ = 1/4*": [20, 26, 36, 44, 47, 58, 70, 101, 112, 143, 144, 160, 177, 181, 190, 195, 242, 261, 271, 290, 302, 382, 462, 491], "ζ = 1/2*": [33, 36, 39, 47, 68, 71, 80, 89, 113, 146, 149, 158, 172, 179, 186, 189, 237, 265, 271, 292, 300, 389, 464, 486], "ζ = 3/4*": [35, 37, 39, 54, 58, 78, 81, 91, 123, 146, 155, 158, 170, 175, 183, 186, 238, 262, 271, 294, 299, 395, 467, 482], "ζ = 1": [32, 38, 38, 48, 61, 72, 82, 92, 129, 146, 157, 159, 169, 173, 182, 186, 240, 259, 271, 294, 299, 397, 466, 484]}, "(0, ζ, 0)": {"ζ = 0": [0, 0, 0, 32, 46, 52, 70, 105, 110, 140, 145, 151, 179, 185, 193, 194, 245, 253, 272, 289, 302, 396, 464, 465], "ζ = 1/4*": [20, 24, 33, 39, 57, 61, 71, 105, 107, 143, 148, 149, 175, 180, 194, 199, 242, 251, 275, 286, 302, 397, 464, 467], "ζ = 1/2*": [30, 34, 38, 48, 71, 76, 92, 94, 103, 145, 152, 155, 166, 179, 193, 201, 237, 248, 277, 280, 303, 395, 467, 472], "ζ = 3/4*": [32, 38, 43, 44, 69, 75, 84, 95, 119, 144, 157, 163, 168, 176, 189, 197, 236, 247, 268, 284, 305, 391, 476, 477], "ζ = 1": [33, 36, 39, 41, 65, 68, 89, 89, 129, 143, 156, 165, 174, 176, 186, 194, 237, 248, 264, 286, 306, 389, 480, 481]}, "(0, 0, ζ)": {"ζ = 0": [0, 0, 0, 32, 44, 54, 70, 105, 110, 142, 145, 147, 179, 182, 194, 194, 245, 257, 270, 289, 304, 379, 465, 477], "ζ = 1/4*": [15, 17, 28, 35, 45, 58, 69, 104, 111, 144, 147, 148, 180, 181, 193, 194, 243, 255, 270, 289, 303, 381, 466, 476], "ζ = 1/2*": [23, 29, 40, 44, 52, 66, 77, 100, 111, 145, 149, 154, 179, 180, 192, 194, 239, 249, 270, 288, 303, 385, 469, 476], "ζ = 3/4*": [26, 35, 41, 52, 60, 63, 97, 101, 110, 141, 154, 159, 177, 181, 191, 194, 235, 244, 269, 288, 303, 390, 472, 476], "ζ = 1": [27, 36, 41, 55, 61, 64, 95, 110, 112, 138, 155, 161, 176, 181, 190, 194, 234, 241, 269, 287, 303, 391, 473, 476]}}, "density_of_states": {"bin_width_cm-1": 25, "percent_of_modes": [0, 13, 10, 9, 5, 6, 11, 12, 0, 6, 5, 7, 3, 0, 0, 4, 0, 0, 5, 4]}, "mean_frequency_cm-1": 186, "mean_frequency_by_element_cm-1": {"Cu": 112, "Hg": 57, "Si": 359, "Se": 162, "S": 263}, "debye_temperature_of_the_mean_frequency_K": 358, "widest_gap_cm-1": 73, "branch_groups": [{"branches": 9, "range_cm-1": [0, 129], "kinetic_energy_percent": {"Cu": 46, "Hg": 30, "Se": 15}}, {"branches": 7, "range_cm-1": [138, 202], "kinetic_energy_percent": {"Se": 57, "Cu": 21, "S": 12}}, {"branches": 5, "range_cm-1": [232, 306], "kinetic_energy_percent": {"S": 77}}, {"branches": 1, "range_cm-1": [379, 399], "kinetic_energy_percent": {"Si": 82, "Se": 14}}, {"branches": 2, "range_cm-1": [460, 493], "kinetic_energy_percent": {"Si": 63, "S": 36}}], "zero_point_energy_meV_per_atom": 34.7, "vibrational_free_energy_meV_per_atom": {"50 K": 34, "100 K": 28, "200 K": 7, "298 K": -25, "600 K": -164, "1000 K": -407}, "vibrational_entropy_J_per_K_mol_atoms": {"50 K": 5.9, "100 K": 14.0, "200 K": 26.6, "298 K": 35.3, "600 K": 51.9, "1000 K": 64.5}, "isochoric_heat_capacity_J_per_K_mol_atoms": {"50 K": 8.4, "100 K": 15.0, "200 K": 20.8, "298 K": 22.8, "600 K": 24.4, "1000 K": 24.7}, "isochoric_specific_heat_at_298_K_J_per_g_K": 0.316, "mean_on_site_force_constant_N_per_m": {"Cu": 59, "Hg": 66, "Si": 243, "Se": 147, "S": 150}, "rms_displacement_along_one_axis_at_298_K_Å": {"Cu": 0.134, "Hg": 0.151, "Si": 0.089, "Se": 0.101, "S": 0.101}, "rms_displacement_along_one_axis_at_0_K_Å": {"Cu": 0.055, "Hg": 0.045, "Si": 0.048, "Se": 0.042, "S": 0.051}, "rms_displacement_by_axis_at_298_K_Å": {"Cu": {"a": 0.137, "b": 0.125, "c": 0.14}, "Hg": {"a": 0.167, "b": 0.126, "c": 0.157}, "Si": {"a": 0.091, "b": 0.088, "c": 0.088}, "Se": {"a": 0.108, "b": 0.096, "c": 0.098}, "S": {"a": 0.099, "b": 0.101, "c": 0.104}}}, "structure": {"cell": {"a": 7.92, "b": 7.962, "c": 10.574}, "sites": [["Cu", "8b", 0.25, 0.25, 0], ["Hg", "4a", 0, 0, 0.2376], ["Si", "4a", 0, 0, 0.7272], ["Se", "8c", 0, 0.2195, 0.8681], ["S", "8d", 0.2167, 0, 0.6043]], "relaxed_in": "r²SCAN", "starting_structure": "a calculated one from the Open Quantum Materials Database"}, "ground_state": {"method": "r²SCAN", "program": "dft", "energy_above_hull_meV_per_atom": 23, "magnetic_order": "none"}, "notes_on_the_results": {"notes": ["For the interpolation, each force constant, apart from the dipoles' part, which is summed by Ewald's method, is shared among its pair's periodic images, with weights that fall as the seventh power of their distance, and the shares are then adjusted to meet Born and Huang's conditions of rotational invariance and zero stress. That leaves the modes at the superlattice's own wavevectors as they were calculated.", "The zone's boundary is listed only where a wave doubles the cell. The softest mode there has 85% of its kinetic energy on Hg, and moves the atoms mostly along a. Hg moves furthest.", "The dispersion's lines are in the reciprocal axes of the conventional cell, and run from Γ up to the wave that doubles the primitive cell. A point with * is interpolated, which is least sure for the lowest branches, and can make a real mode imaginary, or an imaginary one real. At ζ = 0 the longitudinal modes have their shift for that direction."]}, "run_times": {"this_property": ["r²SCAN single point (8 atoms, 480 k-points): 45 s on 4 vCPUs (AMD EPYC).", "r²SCAN single point, 62 runs: from 21 s (8 atoms, 480 k-points) to 95 s (16 atoms, 240 k-points) on 16 vCPUs (AMD EPYC), summing to 54 min.", "r²SCAN DFPT permittivity and Born charges with their ground state (8 atoms, 245 k-points, further k-points of its own for the field's response): 72 s on 16 vCPUs (AMD EPYC).", "phonopy, phonon spectrum and thermal properties from given force constants (8 atoms): 3 s on 4 vCPUs (AMD EPYC).", "phonopy, phonon spectrum and thermal properties from given force constants (8 atoms): 13 s on 1 vCPU (Intel Xeon).", "phonopy, phonon density of states from given force constants (8 atoms): 5 s on 1 vCPU (Intel Xeon).", "phonopy, phonon dispersion from given force constants (8 atoms): 1 s on 1 vCPU (Intel Xeon).", "Together these used 15 vCPU-hours."]}}